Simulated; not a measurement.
{"material": "amorphous SiO₂/largely crystalline HfO₂ with an oxide layer of 50% Gd and 50% Yb", "family": "dipole layers between amorphous silica and largely crystalline hafnia", "design": {"dopant": "Gd", "codopant": "Yb", "share": 50}, "added_cations_1e14_per_cm2": {"Gd": 3.63, "Yb": 3.63}, "method": "Learned potentials made this structure. NEP89 quenched the two films, and PET-MAD relaxed them, and then, with every mass set to 25 u, melted the middle of the stack at 5000 K, held it at 3200 K for 4.5 ps, cooled it to 1400 K in 9 ps and then to 100 K, and relaxed it. r²SCAN in VASP at 420 eV (PAW, Γ point, dipole correction) then relaxed it for up to 12 steps, towards 0.12 eV/Å. Atoms tagged 0 stayed where the potentials put them, and those tagged 2 moved as one body. A threshold shift is the vacuum step of a blank, which is the same stack with a layer of HfO₂, less this stack's. The learned potential is poor for open 4f shells, so it melted Y in place of Gd, and only the DFT relaxation tells the two apart. There Gd is trivalent, with its 4f electrons held in the core, so their levels are left out of the gap. The learned potential is poor for open 4f shells, so it melted Lu in place of Yb, and only the DFT relaxation tells the two apart. There Yb is trivalent, with its 4f electrons held in the core, so their levels are left out of the gap. Our DFT code has no PAW file of Eu, Gd or Yb with 4f in the core, so VASP calculated these cells. The undoped ones are our DFT code's.", "check_against_measurements": "This method missed its check: for six elements, differences between mean shifts were 0.32 V off, where 0.25 was allowed and predicting no change gives 0.44. That supports a large change's direction, and not its size. The other quantities are unchecked. Measured with Gd alone, in other stacks: about −0.35 V from a cap of unknown dose, though +0.11 V without the gate's silicon overlayer (Caraveo-Frescas et al., Applied Physics Letters, 2012). No measured shift was compared for Yb.", "limits": "There is no silicon channel, gate metal or fixed charge, and the layer was put at the interface by hand. The potentials have no explicit long-range electrostatics. PET-MAD's energies favour large dipoles more than r²SCAN's do, so it probably exaggerates differences between layers. The slab's free faces can set its gap. The melt's height is fixed by an assumed volume for each oxide, which the added thickness mostly repeats.", "note": "This is one small glass. Its step scatters from glass to glass by 0.6 to 1.2 V, depending on the layer, so only the mean of many is a prediction. A state's shares are of its weight inside VASP's PAW spheres, and another division would give other shares.", "zero_of_the_shifts": "The blank only adds HfO₂ to HfO₂, which should shift nothing, yet its vacuum step lies 0.26 ± 0.05 V from that of the stack with no layer, for an unknown cause. So the zero of these shifts is unsure by about that much, and those from the blank were mostly more negative than the measured ones.", "threshold_shift_of_all_cells_V": {"mean": -0.424, "standard_error": 0.083, "cells": 128, "mean_from_the_stack_with_no_layer": -0.159}, "r2SCAN": {"vacuum_step_hafnia_less_silica_eV": -0.827, "slab_gap_eV": 4.262, "highest_filled_state_shares": {"Si": 0.0, "O": 0.92, "Hf": 0.07, "Yb": 0.0, "Gd": 0.0}, "lowest_empty_state_shares": {"Si": 0.0, "O": 0.16, "Hf": 0.79, "Yb": 0.01, "Gd": 0.04}, "threshold_shift_V": -0.79, "largest_force_left_eV_per_angstrom": 0.234, "dopants": {"Gd": {"effective_coordination_number": 5.51, "oxygen_bond_angstrom": 2.311, "share_of_its_oxygens_on_Si": 0.5, "share_of_its_oxygens_on_Hf": 0.5}, "Yb": {"effective_coordination_number": 5.19, "oxygen_bond_angstrom": 2.2, "share_of_its_oxygens_on_Si": 0.47, "share_of_its_oxygens_on_Hf": 0.58}}, "Si_O_Si_bridges": 41, "oxygens_on_one_Si": 14, "O_O_bonds": 0}, "structure_from_the_learned_potentials": {"cell_angstrom": [10.5, 10.5, 29.0], "elements": "Si O Si O O O O O O Si O O O O Si Si O Si O Si O O O O Si O Si Si O O Si O O Si Si Si O O O Si O Si O O O Si Si Si Si O O O O O O O O O O O Si Si O O Si O O Si O O O O Hf O O O O O O O O O O O Hf Hf Hf O Hf O O O O O Hf Hf O O Hf O Hf O O O Hf O O O O Hf Hf O O Hf O O O O Hf Hf O O Hf Hf O O Hf O O Hf O O O Hf Hf O O O Hf O Hf O Hf O Yb Gd O O O Yb O O O O Yb O O O Gd Gd O O Gd Yb", "tags": "11101010110010101110000110000110000010011010110111100110111000100001110011112122211211121222111221212222121122212221211121121112211112211221222211111111111111111111", "positions_angstrom": [[4.025, 9.684, 11.655], [10.056, 1.258, 10.175], [1.445, 4.232, 15.04], [9.895, 1.526, 6.158], [3.313, 2.907, 12.73], [2.95, 8.216, 5.436], [5.33, 6.911, 12.28], [3.954, 6.67, 8.86], [2.745, 3.282, 15.325], [8.453, 1.444, 10.559], [7.539, 0.433, 5.389], [5.524, 9.154, 5.361], [1.225, 7.086, 12.028], [8.316, 4.594, 7.801], [6.13, 7.969, 11.324], [4.426, 3.384, 8.684], [4.604, 1.571, 14.7], [7.308, 4.155, 9.02], [1.897, 2.288, 10.507], [0.412, 2.685, 6.701], [1.203, 8.597, 7.347], [1.874, 0.763, 8.325], [1.94, 2.366, 6.284], [7.323, 5.346, 10.136], [8.154, 6.049, 11.305], [10.326, 4.081, 6.136], [7.068, 9.426, 5.831], [8.041, 10.284, 8.43], [0.317, 2.795, 8.33], [5.905, 8.002, 9.715], [3.205, 2.112, 14.192], [9.375, 7.399, 7.381], [2.1, 6.208, 6.93], [9.219, 7.242, 5.764], [4.06, 9.236, 6.09], [2.875, 1.327, 7.135], [10.445, 3.675, 14.773], [3.12, 4.274, 8.355], [8.546, 5.795, 5.438], [7.522, 4.853, 16.989], [5.674, 9.44, 11.903], [1.636, 7.568, 6.157], [7.726, 7.637, 11.45], [5.764, 4.244, 8.33], [7.804, 2.839, 9.905], [3.347, 2.262, 11.246], [8.265, 1.59, 6.266], [4.432, 8.184, 9.067], [0.605, 6.838, 10.566], [4.411, 3.025, 10.273], [7.74, 0.043, 9.972], [0.289, 7.352, 5.231], [3.415, 0.221, 6.091], [9.766, 5.944, 11.025], [3.61, 8.962, 10.23], [9.588, 9.929, 8.095], [8.044, 5.48, 12.823], [3.833, 0.748, 11.441], [8.177, 1.242, 12.118], [7.849, 1.303, 7.845], [10.303, 8.498, 8.144], [2.657, 5.803, 8.404], [1.518, 5.964, 9.556], [7.112, 9.356, 7.463], [8.732, 4.411, 6.257], [4.313, 8.902, 7.641], [8.168, 8.371, 5.229], [0.91, 1.703, 9.362], [7.728, 1.044, 14.983], [0.042, 8.092, 9.7], [4.19, 2.051, 7.781], [7.878, 3.098, 5.765], [1.361, 7.387, 16.476], [10.307, 1.706, 17.773], [9.726, 9.417, 19.176], [2.813, 6.604, 17.758], [0.797, 4.381, 23.77], [5.118, 2.854, 18.023], [4.298, 4.382, 23.77], [0.798, 9.631, 23.77], [9.55, 1.972, 21.76], [1.137, 9.425, 16.382], [0.412, 3.414, 19.852], [7.798, 9.63, 23.769], [8.605, 7.961, 16.138], [6.248, 7.009, 19.451], [6.266, 2.167, 19.531], [4.3, 9.63, 23.77], [0.631, 10.367, 18.086], [6.049, 9.947, 21.95], [6.047, 1.974, 21.761], [9.55, 9.947, 21.949], [7.542, 8.545, 20.005], [4.596, 8.406, 19.464], [2.837, 7.236, 19.652], [2.548, 8.48, 23.341], [4.295, 7.19, 23.708], [4.401, 5.964, 20.069], [9.549, 3.23, 23.343], [10.253, 7.279, 15.066], [4.299, 5.815, 22.24], [7.801, 4.381, 23.771], [7.801, 7.188, 23.71], [4.3, 1.94, 23.717], [9.386, 7.514, 19.712], [2.548, 4.699, 21.952], [2.482, 0.978, 18.123], [7.83, 6.018, 15.861], [9.55, 4.694, 21.948], [6.049, 3.23, 23.344], [9.55, 8.479, 23.341], [4.281, 1.018, 20.11], [0.799, 7.188, 23.714], [4.3, 0.568, 22.244], [2.543, 7.226, 21.756], [7.959, 6.074, 20.057], [0.8, 1.94, 23.716], [6.266, 5.433, 17.902], [9.301, 2.215, 19.609], [8.077, 10.3, 13.543], [2.55, 1.978, 21.762], [2.022, 1.056, 14.147], [7.695, 9.899, 18.452], [2.549, 3.232, 23.345], [0.735, 0.869, 20.094], [2.13, 9.01, 18.901], [2.178, 2.322, 19.646], [6.05, 4.698, 21.952], [6.05, 7.223, 21.758], [3.931, 10.158, 18.73], [8.938, 9.814, 16.832], [0.821, 6.369, 20.015], [2.428, 7.737, 14.907], [7.8, 0.565, 22.243], [0.798, 5.817, 22.24], [7.208, 7.978, 17.676], [7.714, 3.357, 19.962], [7.799, 1.938, 23.712], [0.8, 0.567, 22.244], [2.512, 3.916, 18.502], [7.801, 5.814, 22.241], [9.552, 7.223, 21.758], [6.049, 8.48, 23.34], [2.55, 9.951, 21.953], [0.525, 4.923, 18.363], [10.25, 5.88, 13.431], [9.899, 9.895, 13.667], [4.631, 5.829, 14.919], [8.971, 4.301, 17.594], [1.435, 9.61, 14.153], [1.344, 5.212, 16.328], [1.771, 5.144, 13.738], [7.455, 8.408, 14.478], [7.755, 0.709, 20.156], [6.492, 6.386, 14.166], [10.075, 7.059, 17.753], [7.675, 1.589, 17.963], [5.67, 10.437, 17.806], [5.97, 1.645, 16.29], [9.083, 2.413, 16.096], [3.166, 9.018, 12.818], [7.065, 3.588, 16.055], [4.085, 4.729, 17.153], [3.299, 6.703, 13.364]]}, "structure_after_r2SCAN": {"cell_angstrom": [10.5, 10.5, 29.0], "elements": "Si O Si O O O O O O Si O O O O Si Si O Si O Si O O O O Si O Si Si O O Si O O Si Si Si O O O Si O Si O O O Si Si Si Si O O O O O O O O O O O Si Si O O Si O O Si O O O O Hf O O O O O O O O O O O Hf Hf Hf O Hf O O O O O Hf Hf O O Hf O Hf O O O Hf O O O O Hf Hf O O Hf O O O O Hf Hf O O Hf Hf O O Hf O O Hf O O O Hf Hf O O O Hf O Hf O Hf O Yb Gd O O O Yb O O O O Yb O O O Gd Gd O O Gd Yb", "tags": "11101010110010101110000110000110000010011010110111100110111000100001110011112122211211121222111221212222121122212221211121121112211112211221222211111111111111111111", "positions_angstrom": [[4.104, 9.749, 11.577], [10.064, 1.266, 10.163], [1.614, 4.409, 14.934], [9.895, 1.526, 6.158], [3.323, 2.943, 12.69], [2.95, 8.216, 5.436], [5.45, 6.987, 12.267], [3.954, 6.67, 8.86], [2.787, 3.341, 15.246], [8.458, 1.489, 10.51], [7.539, 0.433, 5.389], [5.524, 9.154, 5.361], [1.267, 7.231, 12.007], [8.316, 4.594, 7.801], [6.226, 8.025, 11.274], [4.426, 3.384, 8.684], [4.575, 1.545, 14.614], [7.303, 4.182, 9.011], [1.918, 2.301, 10.486], [0.412, 2.685, 6.701], [1.203, 8.597, 7.347], [1.874, 0.763, 8.325], [1.94, 2.366, 6.284], [7.37, 5.374, 10.121], [8.218, 6.08, 11.276], [10.326, 4.081, 6.136], [7.068, 9.426, 5.831], [8.041, 10.284, 8.43], [0.317, 2.795, 8.33], [5.956, 7.991, 9.671], [3.179, 2.134, 14.14], [9.375, 7.399, 7.381], [2.1, 6.208, 6.93], [9.219, 7.242, 5.764], [4.06, 9.236, 6.09], [2.875, 1.327, 7.135], [10.584, 3.911, 14.638], [3.12, 4.274, 8.355], [8.546, 5.795, 5.438], [7.869, 5.117, 16.828], [5.753, 9.505, 11.813], [1.636, 7.568, 6.157], [7.818, 7.681, 11.372], [5.764, 4.244, 8.33], [7.804, 2.861, 9.852], [3.368, 2.3, 11.221], [8.265, 1.59, 6.266], [4.472, 8.17, 9.049], [0.646, 6.888, 10.571], [4.431, 3.08, 10.271], [7.753, 0.056, 9.971], [0.289, 7.352, 5.231], [3.415, 0.221, 6.091], [9.832, 5.969, 11.027], [3.672, 8.986, 10.187], [9.588, 9.929, 8.095], [8.089, 5.542, 12.797], [3.902, 0.801, 11.344], [8.152, 1.382, 12.06], [7.849, 1.303, 7.845], [10.303, 8.498, 8.144], [2.657, 5.803, 8.404], [1.539, 5.99, 9.565], [7.112, 9.356, 7.463], [8.732, 4.411, 6.257], [4.313, 8.902, 7.641], [8.168, 8.371, 5.229], [0.918, 1.708, 9.361], [7.723, 1.298, 14.811], [0.05, 8.118, 9.694], [4.19, 2.051, 7.781], [7.878, 3.098, 5.765], [1.524, 7.652, 16.365], [10.567, 1.958, 17.609], [10.001, 9.774, 18.872], [2.933, 6.901, 17.638], [1.11, 4.771, 23.557], [5.379, 3.232, 17.929], [4.612, 4.772, 23.558], [1.111, 10.021, 23.558], [9.863, 2.362, 21.548], [1.289, 9.664, 16.262], [0.714, 3.722, 19.664], [8.111, 10.02, 23.557], [8.793, 8.283, 15.948], [6.564, 7.386, 19.243], [6.578, 2.524, 19.363], [4.613, 10.02, 23.558], [1.006, 10.711, 17.944], [6.362, 10.337, 21.738], [6.36, 2.364, 21.548], [9.863, 10.337, 21.737], [7.844, 8.922, 19.774], [4.892, 8.739, 19.236], [3.126, 7.605, 19.478], [2.861, 8.87, 23.128], [4.608, 7.58, 23.495], [4.698, 6.318, 19.823], [9.863, 3.62, 23.13], [10.48, 7.668, 14.885], [4.612, 6.205, 22.028], [8.114, 4.771, 23.558], [8.114, 7.578, 23.498], [4.613, 2.33, 23.505], [9.672, 7.903, 19.522], [2.861, 5.089, 21.739], [2.819, 1.327, 17.926], [8.216, 6.266, 15.676], [9.863, 5.084, 21.735], [6.362, 3.62, 23.131], [9.863, 8.869, 23.129], [4.598, 1.353, 19.925], [1.112, 7.578, 23.502], [4.613, 0.958, 22.032], [2.856, 7.616, 21.544], [8.264, 6.466, 19.874], [1.113, 2.33, 23.504], [6.643, 5.773, 17.734], [9.596, 2.58, 19.404], [8.042, 10.456, 13.472], [2.864, 2.368, 21.55], [1.959, 1.12, 14.041], [7.954, 10.272, 18.216], [2.862, 3.622, 23.132], [1.077, 1.204, 19.905], [2.446, 9.373, 18.758], [2.5, 2.664, 19.456], [6.363, 5.088, 21.74], [6.363, 7.613, 21.546], [4.244, 10.499, 18.557], [9.023, 10.17, 16.514], [1.113, 6.743, 19.84], [2.632, 7.93, 14.835], [8.113, 0.955, 22.03], [1.111, 6.207, 22.028], [7.424, 8.319, 17.482], [8.019, 3.709, 19.779], [8.112, 2.328, 23.5], [1.113, 0.957, 22.031], [2.778, 4.262, 18.356], [8.114, 6.204, 22.028], [9.865, 7.613, 21.546], [6.362, 8.87, 23.128], [2.863, 10.341, 21.741], [0.805, 5.247, 18.225], [10.306, 5.995, 13.48], [9.863, 10.089, 13.589], [4.788, 5.998, 14.915], [9.274, 4.515, 17.453], [1.416, 9.644, 13.99], [1.48, 5.472, 16.154], [1.953, 5.297, 13.621], [7.524, 8.556, 14.357], [8.08, 1.071, 19.947], [6.641, 6.5, 14.145], [10.263, 7.341, 17.587], [7.891, 1.929, 17.763], [5.936, 10.777, 17.604], [6.045, 2.012, 16.087], [9.268, 2.51, 15.909], [3.229, 9.106, 12.73], [7.305, 3.912, 15.866], [4.415, 5.157, 17.142], [3.414, 6.854, 13.3]]}, "run_times": ["melt and quench of 2 cells with the learned potential PET-MAD, 64 runs (164 atoms): 2,868 to 4,470 s each on 4 vCPUs (AMD EPYC, Intel Xeon).", "r²SCAN relaxation in VASP, 128 runs (164 atoms): 917 to 5,126 s each on 16 vCPUs (AMD EPYC, Intel Xeon).", "HSE06 single point in VASP, 4 runs (164 atoms): 1,371 to 2,022 s each on 16 vCPUs (AMD EPYC, Intel Xeon)."]}